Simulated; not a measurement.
{"series": "NH₃ splitting across the bonds of amorphous silicon oxycarbide with 9% C and no H", "what_changes": "the bond", "about": "These values are gathered from the members' own records, and the series may have further members that aren't given here. A pair of members is compared in the methods that have both. The methods disagree on it if two put it in opposite orders, each by more than any stated margin, and it's otherwise too close to tell if one is within that margin. Signs are counted likewise. A percentage is null where the mean size is within the margin. Agreement between methods doesn't show that they're right.", "quantities": [{"quantity": "the lowest top over the free gas, in eV", "methods_and_checks": ["Plane-wave PAW DFT in VASP 6.6.1, at Γ, in periodic amorphous cells with no surface, which a learned potential quenched or annealed and DFT relaxed. The learned potential PET-MAD searched the bonds, and r²SCAN+rVV10 repeated a few. The other methods are single points at its structures. A molecule H–Y splits across a bond M–X, to give M–Y and X–H. It reacts, with no second one to help it, and energies have no zero-point term. A top is a path's highest saddle, and its barrier counts from the lowest minimum found before it, inside the film. A lowest value is among the few bonds that DFT repeated, and a typical one is a mean over about three near the potential's median. Energies over the free gas include the strain of making room in a cell of fixed volume, which a surface would spare, and which can outweigh the bonds' own energies in a dense film or for a large molecule. At a metal, Y usually ends among several cations, of which M is only one and needn't be the nearest, so a film's different bonds can give much the same products. In a silicate X may have no second Si, so that the reaction there cuts no bridge between two Si. These reactions missed our thin check against measurements: the lowest energies of reaction were about 1.1 eV (530%) too low, the measured ones lay between our lowest and typical ones, and one of three orders was wrong. In small molecules all four functionals put such tops about 0.2 eV (15%) under CCSD(T)'s, so their agreement doesn't bound the error. A typical value is also unsure by about 0.2 eV (11 to 27%), from the choice of bonds. In films with a metal, a harder search moved values by up to 0.4 eV (about half their size), and a large molecule's typical ones by far more."], "agreement": {"margin": 0.1, "all methods": {"on_each_pair's_order": {"agree": 1, "disagree": 0}}, "r²SCAN against r²SCAN+rVV10": {"on_each_pair's_order": {"agree": 1, "disagree": 0}, "mean_difference": 0.22, "mean_absolute_difference_as_percent_of_the_mean_size": 71.0}, "rev-vdW-DF2 against r²SCAN+rVV10": {"on_each_pair's_order": {"agree": 1, "disagree": 0}, "mean_difference": 0.195, "mean_absolute_difference_as_percent_of_the_mean_size": 62.9}, "PBE0-D3(BJ) against r²SCAN+rVV10": {"on_each_pair's_order": {"agree": 1, "disagree": 0}, "mean_difference": -0.04, "mean_absolute_difference_as_percent_of_the_mean_size": 12.9}}}, {"quantity": "the barrier at the bond with the lowest top, in eV"}, {"quantity": "the lowest energy of reaction, in eV", "methods_and_checks": ["Plane-wave PAW DFT in VASP 6.6.1, at Γ, in periodic amorphous cells with no surface, which a learned potential quenched or annealed and DFT relaxed. The learned potential PET-MAD searched the bonds, and r²SCAN+rVV10 repeated a few. The other methods are single points at its structures. A molecule H–Y splits across a bond M–X, to give M–Y and X–H. It reacts, with no second one to help it, and energies have no zero-point term. A top is a path's highest saddle, and its barrier counts from the lowest minimum found before it, inside the film. A lowest value is among the few bonds that DFT repeated, and a typical one is a mean over about three near the potential's median. Energies over the free gas include the strain of making room in a cell of fixed volume, which a surface would spare, and which can outweigh the bonds' own energies in a dense film or for a large molecule. At a metal, Y usually ends among several cations, of which M is only one and needn't be the nearest, so a film's different bonds can give much the same products. In a silicate X may have no second Si, so that the reaction there cuts no bridge between two Si. These reactions missed our thin check against measurements: the lowest energies of reaction were about 1.1 eV (530%) too low, the measured ones lay between our lowest and typical ones, and one of three orders was wrong. In small molecules all four functionals put such tops about 0.2 eV (15%) under CCSD(T)'s, so their agreement doesn't bound the error. A typical value is also unsure by about 0.2 eV (11 to 27%), from the choice of bonds. In films with a metal, a harder search moved values by up to 0.4 eV (about half their size), and a large molecule's typical ones by far more."], "agreement": {"margin": 0.1, "all methods": {"on_each_pair's_order": {"agree": 1, "disagree": 0}}, "r²SCAN against r²SCAN+rVV10": {"on_each_pair's_order": {"agree": 1, "disagree": 0}, "mean_difference": 0.215, "mean_absolute_difference_as_percent_of_the_mean_size": 13.7}, "rev-vdW-DF2 against r²SCAN+rVV10": {"on_each_pair's_order": {"agree": 1, "disagree": 0}, "mean_difference": 0.375, "mean_absolute_difference_as_percent_of_the_mean_size": 23.8}, "PBE0-D3(BJ) against r²SCAN+rVV10": {"on_each_pair's_order": {"agree": 1, "disagree": 0}, "mean_difference": -0.07, "mean_absolute_difference_as_percent_of_the_mean_size": 4.4}}}, {"quantity": "a typical top over the free gas, in eV", "methods_and_checks": ["Plane-wave PAW DFT in VASP 6.6.1, at Γ, in periodic amorphous cells with no surface, which a learned potential quenched or annealed and DFT relaxed. The learned potential PET-MAD searched the bonds, and r²SCAN+rVV10 repeated a few. The other methods are single points at its structures. A molecule H–Y splits across a bond M–X, to give M–Y and X–H. It reacts, with no second one to help it, and energies have no zero-point term. A top is a path's highest saddle, and its barrier counts from the lowest minimum found before it, inside the film. A lowest value is among the few bonds that DFT repeated, and a typical one is a mean over about three near the potential's median. Energies over the free gas include the strain of making room in a cell of fixed volume, which a surface would spare, and which can outweigh the bonds' own energies in a dense film or for a large molecule. At a metal, Y usually ends among several cations, of which M is only one and needn't be the nearest, so a film's different bonds can give much the same products. In a silicate X may have no second Si, so that the reaction there cuts no bridge between two Si. These reactions missed our thin check against measurements: the lowest energies of reaction were about 1.1 eV (530%) too low, the measured ones lay between our lowest and typical ones, and one of three orders was wrong. In small molecules all four functionals put such tops about 0.2 eV (15%) under CCSD(T)'s, so their agreement doesn't bound the error. A typical value is also unsure by about 0.2 eV (11 to 27%), from the choice of bonds. In films with a metal, a harder search moved values by up to 0.4 eV (about half their size), and a large molecule's typical ones by far more."], "agreement": {"margin": 0.1, "all methods": {"on_each_pair's_order": {"agree": 1, "disagree": 0}}, "r²SCAN against r²SCAN+rVV10": {"on_each_pair's_order": {"agree": 1, "disagree": 0}, "mean_difference": 0.265, "mean_absolute_difference_as_percent_of_the_mean_size": 11.2}, "rev-vdW-DF2 against r²SCAN+rVV10": {"on_each_pair's_order": {"agree": 1, "disagree": 0}, "mean_difference": 0.055, "mean_absolute_difference_as_percent_of_the_mean_size": 2.3}, "PBE0-D3(BJ) against r²SCAN+rVV10": {"on_each_pair's_order": {"agree": 1, "disagree": 0}, "mean_difference": -0.03, "mean_absolute_difference_as_percent_of_the_mean_size": 1.3}}}, {"quantity": "a typical barrier, in eV", "methods_and_checks": ["Plane-wave PAW DFT in VASP 6.6.1, at Γ, in periodic amorphous cells with no surface, which a learned potential quenched or annealed and DFT relaxed. The learned potential PET-MAD searched the bonds, and r²SCAN+rVV10 repeated a few. The other methods are single points at its structures. A molecule H–Y splits across a bond M–X, to give M–Y and X–H. It reacts, with no second one to help it, and energies have no zero-point term. A top is a path's highest saddle, and its barrier counts from the lowest minimum found before it, inside the film. A lowest value is among the few bonds that DFT repeated, and a typical one is a mean over about three near the potential's median. Energies over the free gas include the strain of making room in a cell of fixed volume, which a surface would spare, and which can outweigh the bonds' own energies in a dense film or for a large molecule. At a metal, Y usually ends among several cations, of which M is only one and needn't be the nearest, so a film's different bonds can give much the same products. In a silicate X may have no second Si, so that the reaction there cuts no bridge between two Si. These reactions missed our thin check against measurements: the lowest energies of reaction were about 1.1 eV (530%) too low, the measured ones lay between our lowest and typical ones, and one of three orders was wrong. In small molecules all four functionals put such tops about 0.2 eV (15%) under CCSD(T)'s, so their agreement doesn't bound the error. A typical value is also unsure by about 0.2 eV (11 to 27%), from the choice of bonds. In films with a metal, a harder search moved values by up to 0.4 eV (about half their size), and a large molecule's typical ones by far more."], "agreement": {"margin": 0.1, "all methods": {"on_each_pair's_order": {"agree": 1, "disagree": 0}}, "r²SCAN against r²SCAN+rVV10": {"on_each_pair's_order": {"agree": 1, "disagree": 0}, "mean_difference": 0.01, "mean_absolute_difference_as_percent_of_the_mean_size": 0.9}, "rev-vdW-DF2 against r²SCAN+rVV10": {"on_each_pair's_order": {"agree": 1, "disagree": 0}, "mean_difference": 0.0, "mean_absolute_difference_as_percent_of_the_mean_size": 0.4}, "PBE0-D3(BJ) against r²SCAN+rVV10": {"on_each_pair's_order": {"agree": 1, "disagree": 0}, "mean_difference": -0.03, "mean_absolute_difference_as_percent_of_the_mean_size": 1.3}}}, {"quantity": "a typical energy of reaction, in eV", "methods_and_checks": ["Plane-wave PAW DFT in VASP 6.6.1, at Γ, in periodic amorphous cells with no surface, which a learned potential quenched or annealed and DFT relaxed. The learned potential PET-MAD searched the bonds, and r²SCAN+rVV10 repeated a few. The other methods are single points at its structures. A molecule H–Y splits across a bond M–X, to give M–Y and X–H. It reacts, with no second one to help it, and energies have no zero-point term. A top is a path's highest saddle, and its barrier counts from the lowest minimum found before it, inside the film. A lowest value is among the few bonds that DFT repeated, and a typical one is a mean over about three near the potential's median. Energies over the free gas include the strain of making room in a cell of fixed volume, which a surface would spare, and which can outweigh the bonds' own energies in a dense film or for a large molecule. At a metal, Y usually ends among several cations, of which M is only one and needn't be the nearest, so a film's different bonds can give much the same products. In a silicate X may have no second Si, so that the reaction there cuts no bridge between two Si. These reactions missed our thin check against measurements: the lowest energies of reaction were about 1.1 eV (530%) too low, the measured ones lay between our lowest and typical ones, and one of three orders was wrong. In small molecules all four functionals put such tops about 0.2 eV (15%) under CCSD(T)'s, so their agreement doesn't bound the error. A typical value is also unsure by about 0.2 eV (11 to 27%), from the choice of bonds. In films with a metal, a harder search moved values by up to 0.4 eV (about half their size), and a large molecule's typical ones by far more."], "agreement": {"margin": 0.1, "all methods": {"on_each_pair's_order": {"agree": 0, "disagree": 0, "too_close_to_tell": 1}}, "r²SCAN against r²SCAN+rVV10": {"on_each_pair's_order": {"agree": 0, "disagree": 0, "too_close_to_tell": 1}, "mean_difference": 0.25, "mean_absolute_difference_as_percent_of_the_mean_size": 27.2}, "rev-vdW-DF2 against r²SCAN+rVV10": {"on_each_pair's_order": {"agree": 0, "disagree": 0, "too_close_to_tell": 1}, "mean_difference": 0.11, "mean_absolute_difference_as_percent_of_the_mean_size": 12.0}, "PBE0-D3(BJ) against r²SCAN+rVV10": {"on_each_pair's_order": {"agree": 0, "disagree": 0, "too_close_to_tell": 1}, "mean_difference": -0.02, "mean_absolute_difference_as_percent_of_the_mean_size": 2.2}}}]}